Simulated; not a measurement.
{"material": "amorphous Mg₁O₀.₇₃N₀.₁₈ on monolayer WSe₂", "family": "amorphous insulators on monolayer channels", "design": {"channel": "WSe2", "host": "Mg", "guest": null, "share": 0.3, "nitrogen": 0.2}, "what": "one periodic stack of amorphous Mg₁O₀.₇₃N₀.₁₈ and monolayer WSe₂, with two interfaces", "formula": "Mg84W12H8N16O64Se24", "method": "A stack is periodic, with one perfect trigonal prismatic sheet of 12 formula units between the two faces of a film of the insulator. The film was melted and quenched alone by the learned potential PET-MAD, with every mass set to 25 u, and four hydrogens on each face, which extra anions balance (two H₂O in an oxide). Restraints kept it within 21 Å, the anions apart, and each hydrogen on an anion near its face. That potential, with D3's dispersion, laid the sheet on the film and set the stack's height. Then r²SCAN+rVV10 relaxed its atoms for up to about eight steps at Γ, and r²SCAN at one other k-point lined up the sheet and the film's middle by the potentials at their atoms. The insulator's edges are medians over 6 cells of the glass alone, which PET-MAD quenched and r²SCAN relaxed. They are from PBE0 with 1/ε∞ of exact exchange, in one snapshot of PET-MAD's zero-point and 300 K vibrations. The sheet is cut from the 2H crystal, as r²SCAN+rVV10 relaxes that. Its edges are the free sheet's in HSE06, each moved as spin–orbit coupling moves r²SCAN's. The code is our DFT code, but for the crystal, the spin–orbit shifts and the glass's ε∞, which are VASP's.", "check_against_measurements": {"summary": "This method failed its check, against 20 barriers for holes by photoemission on MoS₂ and WS₂ of one or more layers. A change of insulator was 1.31 eV off (root mean square), where 0.5 was allowed and predicting no change gives 1.28. The values were 1.0 eV off, and the worst, one each of TiO₂ and ZnO, 2.5 eV. Three changes of channel on silica were 0.95 eV off, against 0.57. Six conduction edges by internal photoemission were from 0.4 eV too low to 1.4 eV too high. These figures are from before hydrogen was tethered to the anions in the melt. The channel's gap, which the barrier for electrons subtracts, is unchecked, as are the density, the permittivity and the bonds.", "properties": {}}, "caveats": ["The barriers rest on the dipoles of the film's faces, which the potential and the assumed amount of hydrogen set, and the standard errors leave that out. The potential feels no long-range field, and nothing keeps a film unpolarised. So a stack's barriers are for the film's middle, between faces whose own can differ by 2 eV. An insulator that is grown on a sheet may meet it quite differently, and its screening of the sheet's gap isn't included.", "A stack has a gap if r²SCAN gives it over 0.3 eV at its one k-point. The others are averaged in, and the mean is unsound if they are the majority.", "By our own rule, a cell is partly crystallised if its cations' strongest Bragg peak is over half a perfect crystal's. Glassy ones have 0.15 to 0.4 of it, and some lie between.", "The hybrid's gaps of these glasses can miss those of real films by about 2 eV either way. Silica's is 9.9 eV against a measured 8.9 (Afanas'ev and Stesmans, 2000).", "The quick quench leaves defects in some films, such as molecules of water, or silicon with under four anions."], "this_stack": {"electron_barrier_ev": 1.773, "hole_barrier_ev": 0.282, "r2scan_gap_at_one_k_point_ev": 0.53}, "mean_of_all_stacks": {"electron_barrier_ev": 1.751, "hole_barrier_ev": 0.305, "percent_with_a_gap": 93.75}, "partly_crystallised": false, "strongest_bragg_peak_of_the_cations": 0.284, "closest_pair_across_without_hydrogen": {"atoms": "Se–Mg", "angstrom": 2.81}, "hydrogens_on_no_anion": 0, "quench_ps": 15.3, "structure_from_learned_potential": {"lattice_angstrom": [[11.424, 0.0, 0.0], [-5.712, 9.894, 0.0], [0.0, 0.0, 26.77]], "sites_fractional": [["W", 0.1783, 0.6804, 0.0656], ["Se", 0.8462, 0.3472, 0.0023], ["Se", 0.843, 0.3448, 0.1276], ["W", 0.3436, 0.0111, 0.0639], ["Se", 0.0103, 0.678, 0.0037], ["Se", 0.0107, 0.6797, 0.1275], ["W", 0.1755, 0.1773, 0.0656], ["Se", 0.8429, 0.8448, 0.0034], ["Se", 0.8466, 0.8475, 0.1283], ["W", 0.3443, 0.5145, 0.0673], ["Se", 0.0109, 0.1796, 0.0034], ["Se", 0.0103, 0.1791, 0.1279], ["W", 0.5112, 0.8471, 0.0661], ["Se", 0.1783, 0.5123, 0.0045], ["Se", 0.1755, 0.5138, 0.1283], ["W", 0.513, 0.3476, 0.0659], ["Se", 0.1769, 0.0129, 0.0024], ["Se", 0.1776, 0.0109, 0.1265], ["W", 0.679, 0.6792, 0.067], ["Se", 0.3449, 0.3479, 0.0052], ["Se", 0.3428, 0.3436, 0.1274], ["W", 0.8444, 0.0126, 0.0656], ["Se", 0.5129, 0.68, 0.006], ["Se", 0.5118, 0.681, 0.1292], ["W", 0.6807, 0.1794, 0.0639], ["Se", 0.3448, 0.8442, 0.0025], ["Se", 0.3442, 0.8479, 0.1278], ["W", 0.8429, 0.5115, 0.0656], ["Se", 0.5117, 0.181, 0.0026], ["Se", 0.5143, 0.1783, 0.1241], ["W", 0.0105, 0.846, 0.0649], ["Se", 0.6765, 0.5132, 0.0039], ["Se", 0.6783, 0.5119, 0.1289], ["W", 0.01, 0.3456, 0.0659], ["Se", 0.6778, 0.0107, 0.0027], ["Se", 0.6783, 0.0142, 0.1275], ["Mg", 0.2732, 0.4393, 0.4086], ["Mg", 0.4217, 0.3011, 0.3735], ["Mg", 0.8022, 0.4092, 0.7572], ["O", 0.7534, 0.5454, 0.7862], ["O", 0.8251, 0.8705, 0.7313], ["O", 0.6371, 0.5081, 0.5025], ["Mg", 0.749, 0.1755, 0.5329], ["Mg", 0.7953, 0.5378, 0.3184], ["Mg", 0.0495, 0.2893, 0.4742], ["Mg", 0.5819, 0.9859, 0.7312], ["N", 0.5382, 0.3043, 0.4299], ["Mg", 0.819, 0.6914, 0.7348], ["Mg", 0.2021, 0.5199, 0.8736], ["N", 0.152, 0.5532, 0.552], ["Mg", 0.0863, 0.6338, 0.8076], ["O", 0.9304, 0.1587, 0.811], ["O", 0.0173, 0.487, 0.8714], ["Mg", 0.9997, 0.112, 0.5695], ["O", 0.7633, 0.1182, 0.7123], ["Mg", 0.4407, 0.4828, 0.6812], ["Mg", 0.4388, 0.4101, 0.4821], ["O", 0.688, 0.1349, 0.3772], ["Mg", 0.2193, 0.1545, 0.5147], ["O", 0.6998, 0.8613, 0.5096], ["O", 0.6406, 0.8517, 0.3969], ["O", 0.0146, 0.995, 0.5176], ["Mg", 0.5189, 0.2372, 0.7186], ["Mg", 0.7976, 0.9649, 0.7918], ["O", 0.2042, 0.0187, 0.445], ["O", 0.5312, 0.4506, 0.6205], ["Mg", 0.9853, 0.0011, 0.693], ["O", 0.0905, 0.7641, 0.8671], ["O", 0.3937, 0.1481, 0.3307], ["Mg", 0.2912, 0.593, 0.4965], ["Mg", 0.763, 0.2273, 0.6574], ["Mg", 0.0127, 0.2187, 0.2844], ["Mg", 0.593, 0.7273, 0.4571], ["N", 0.1339, 0.4857, 0.4422], ["Mg", 0.5787, 0.9781, 0.4241], ["Mg", 0.8655, 0.1423, 0.3748], ["Mg", 0.5761, 0.0841, 0.8187], ["Mg", 0.5439, 0.4859, 0.7721], ["Mg", 0.0812, 0.4947, 0.3698], ["O", 0.984, 0.6821, 0.487], ["O", 0.6347, 0.6017, 0.7048], ["O", 0.7311, 0.2791, 0.8166], ["Mg", 0.0619, 0.884, 0.8211], ["O", 0.2889, 0.4906, 0.649], ["O", 0.2124, 0.3917, 0.8265], ["O", 0.7723, 0.552, 0.8918], ["O", 0.1253, 0.8523, 0.5807], ["Mg", 0.2227, 0.9358, 0.3807], ["Mg", 0.5631, 0.9089, 0.6203], ["O", 0.7017, 0.3512, 0.6907], ["N", 0.8208, 0.7241, 0.3018], ["O", 0.6545, 0.1096, 0.601], ["O", 0.4122, 0.8668, 0.5746], ["O", 0.8188, 0.3947, 0.5306], ["Mg", 0.7842, 0.8314, 0.3594], ["O", 0.3835, 0.5907, 0.7408], ["Mg", 0.0708, 0.7327, 0.3063], ["Mg", 0.4677, 0.7186, 0.8002], ["O", 0.6051, 0.9231, 0.7978], ["N", 0.4491, 0.4305, 0.2706], ["N", 0.3882, 0.1238, 0.2275], ["Mg", 0.3918, 0.4337, 0.8594], ["Mg", 0.2065, 0.4866, 0.7693], ["Mg", 0.9741, 0.3931, 0.5732], ["N", 0.0056, 0.4483, 0.7576], ["Mg", 0.787, 0.8458, 0.572], ["O", 0.5486, 0.6125, 0.8262], ["O", 0.2348, 0.2969, 0.4685], ["Mg", 0.2293, 0.1804, 0.7329], ["O", 0.9431, 0.955, 0.6193], ["O", 0.2301, 0.7516, 0.2639], ["O", 0.8196, 0.7683, 0.4259], ["Mg", 0.0215, 0.5183, 0.6835], ["O", 0.2815, 0.682, 0.8278], ["Mg", 0.2978, 0.4444, 0.3092], ["Mg", 0.2642, 0.3141, 0.2269], ["O", 0.6731, 0.3332, 0.3116], ["Mg", 0.1637, 0.0295, 0.6161], ["Mg", 0.1411, 0.1502, 0.4166], ["O", 0.8102, 0.5137, 0.3922], ["Mg", 0.655, 0.7798, 0.6858], ["Mg", 0.2912, 0.7355, 0.4062], ["N", 0.2353, 0.28, 0.3592], ["O", 0.1642, 0.4006, 0.2532], ["Mg", 0.6129, 0.3131, 0.5024], ["O", 0.9566, 0.1183, 0.4318], ["O", 0.8661, 0.0128, 0.3215], ["N", 0.425, 0.0339, 0.8689], ["O", 0.79, 0.6698, 0.5817], ["O", 0.1097, 0.1299, 0.2544], ["Mg", 0.6633, 0.5265, 0.4277], ["O", 0.472, 0.0688, 0.7522], ["Mg", 0.8665, 0.9401, 0.4662], ["Mg", 0.1133, 0.7934, 0.6952], ["N", 0.9533, 0.5312, 0.2781], ["O", 0.4251, 0.7557, 0.4619], ["Mg", 0.1171, 0.1935, 0.831], ["Mg", 0.7053, 0.5144, 0.6556], ["Mg", 0.0338, 0.542, 0.4906], ["Mg", 0.514, 0.0788, 0.3441], ["N", 0.193, 0.0785, 0.8001], ["O", 0.4946, 0.5485, 0.4176], ["O", 0.9382, 0.2241, 0.5367], ["Mg", 0.6779, 0.9703, 0.2925], ["Mg", 0.9524, 0.7754, 0.6178], ["O", 0.8671, 0.8555, 0.8391], ["O", 0.9161, 0.6561, 0.6775], ["Mg", 0.394, 0.763, 0.2934], ["N", 0.5776, 0.0733, 0.492], ["Mg", 0.8336, 0.3253, 0.2911], ["Mg", 0.2671, 0.4622, 0.5778], ["O", 0.3479, 0.527, 0.9115], ["N", 0.1753, 0.9984, 0.6891], ["O", 0.1855, 0.6881, 0.6642], ["O", 0.813, 0.1619, 0.254], ["Mg", 0.5837, 0.5946, 0.5705], ["O", 0.4969, 0.963, 0.2891], ["Mg", 0.3412, 0.6677, 0.6825], ["N", 0.193, 0.233, 0.591], ["O", 0.5697, 0.7625, 0.2957], ["Mg", 0.6962, 0.3143, 0.3884], ["N", 0.2988, 0.6038, 0.3488], ["Mg", 0.5259, 0.8786, 0.5172], ["Mg", 0.9396, 0.2328, 0.7404], ["Mg", 0.8189, 0.5746, 0.5276], ["Mg", 0.2248, 0.1356, 0.309], ["O", 0.6256, 0.7749, 0.6112], ["Mg", 0.6166, 0.6293, 0.2711], ["O", 0.9633, 0.3505, 0.6439], ["O", 0.5141, 0.8379, 0.6868], ["O", 0.4153, 0.5372, 0.5294], ["Mg", 0.3936, 0.2916, 0.5916], ["N", 0.4113, 0.1897, 0.534], ["Mg", 0.5056, 0.2881, 0.2751], ["O", 0.9613, 0.316, 0.3381], ["Mg", 0.7289, 0.654, 0.846], ["Mg", 0.2865, 0.8374, 0.8643], ["Mg", 0.0856, 0.8704, 0.5086], ["Mg", 0.4194, 0.0997, 0.4568], ["O", 0.1153, 0.7927, 0.7676], ["Mg", 0.2697, 0.9836, 0.7553], ["Mg", 0.1246, 0.3114, 0.6519], ["Mg", 0.4792, 0.0632, 0.5605], ["O", 0.3961, 0.9469, 0.398], ["O", 0.4915, 0.3467, 0.8314], ["O", 0.0761, 0.2001, 0.7104], ["Mg", 0.9673, 0.9301, 0.2821], ["Mg", 0.3191, 0.9518, 0.2684], ["Mg", 0.4997, 0.6832, 0.3647], ["Mg", 0.944, 0.6929, 0.416], ["Mg", 0.9555, 0.6027, 0.9013], ["Mg", 0.6755, 0.3983, 0.8481], ["Mg", 0.3506, 0.1604, 0.8496], ["O", 0.4168, 0.3301, 0.7235], ["O", 0.1426, 0.9327, 0.3109], ["Mg", 0.2178, 0.737, 0.5901], ["O", 0.1137, 0.7289, 0.3804], ["O", 0.2496, 0.2297, 0.8903], ["Mg", 0.1328, 0.5528, 0.2535], ["Mg", 0.9211, 0.3243, 0.8306], ["H", 0.7977, 0.1592, 0.2185], ["H", 0.3237, 0.122, 0.201], ["H", 0.4579, 0.115, 0.2064], ["H", 0.9272, 0.5635, 0.2462], ["H", 0.4592, 0.0542, 0.9049], ["H", 0.238, 0.233, 0.9256], ["H", 0.8787, 0.8895, 0.8728], ["H", 0.4163, 0.6013, 0.9299]]}, "structure_after_r2scan": {"lattice_angstrom": [[11.424, 0.0, 0.0], [-5.712, 9.894, 0.0], [0.0, 0.0, 26.77]], "sites_fractional": [["W", 0.1647, 0.7253, 0.0646], ["Se", 0.8341, 0.3947, 0.001], ["Se", 0.8309, 0.3917, 0.1263], ["W", 0.3325, 0.0596, 0.0632], ["Se", 0.9975, 0.7243, 0.0022], ["Se", 0.9972, 0.7248, 0.1269], ["W", 0.1635, 0.224, 0.0646], ["Se", 0.8307, 0.8915, 0.0021], ["Se", 0.8323, 0.8934, 0.1272], ["W", 0.3311, 0.5595, 0.0656], ["Se", 0.9985, 0.2258, 0.0017], ["Se", 0.9972, 0.2254, 0.127], ["W", 0.4983, 0.8929, 0.0645], ["Se", 0.1667, 0.5594, 0.0024], ["Se", 0.1634, 0.5592, 0.1277], ["W", 0.4999, 0.3951, 0.0637], ["Se", 0.1635, 0.0575, 0.0018], ["Se", 0.1656, 0.0576, 0.1264], ["W", 0.665, 0.7254, 0.0652], ["Se", 0.3302, 0.3932, 0.0033], ["Se", 0.3317, 0.3907, 0.1268], ["W", 0.8315, 0.0592, 0.0642], ["Se", 0.498, 0.7254, 0.0033], ["Se", 0.4987, 0.7271, 0.1278], ["W", 0.6668, 0.227, 0.0625], ["Se", 0.3313, 0.891, 0.0015], ["Se", 0.3312, 0.8931, 0.1263], ["W", 0.8298, 0.5586, 0.0642], ["Se", 0.4989, 0.2281, 0.0003], ["Se", 0.5025, 0.2297, 0.1236], ["W", 0.9975, 0.8915, 0.0644], ["Se", 0.6651, 0.561, 0.0011], ["Se", 0.6647, 0.5588, 0.1276], ["W", 0.9988, 0.3928, 0.0644], ["Se", 0.6647, 0.0576, 0.0011], ["Se", 0.6651, 0.0611, 0.1262], ["Mg", 0.2726, 0.4247, 0.408], ["Mg", 0.4196, 0.2803, 0.372], ["Mg", 0.8116, 0.4089, 0.7582], ["O", 0.761, 0.5439, 0.7886], ["O", 0.8314, 0.8659, 0.7334], ["O", 0.6374, 0.4935, 0.5013], ["Mg", 0.7496, 0.1628, 0.5332], ["Mg", 0.7918, 0.5226, 0.3176], ["Mg", 0.0501, 0.2761, 0.4749], ["Mg", 0.5866, 0.9805, 0.7326], ["N", 0.5368, 0.2859, 0.428], ["Mg", 0.8229, 0.6859, 0.7359], ["Mg", 0.215, 0.5227, 0.873], ["N", 0.1537, 0.5426, 0.5527], ["Mg", 0.1045, 0.6302, 0.8067], ["O", 0.9373, 0.154, 0.8128], ["O", 0.0286, 0.4865, 0.8716], ["Mg", 0.0021, 0.1017, 0.571], ["O", 0.7661, 0.1122, 0.7126], ["Mg", 0.4462, 0.4756, 0.6817], ["Mg", 0.4373, 0.3976, 0.483], ["O", 0.6883, 0.1186, 0.375], ["Mg", 0.2203, 0.1426, 0.5159], ["O", 0.6996, 0.8446, 0.5091], ["O", 0.6375, 0.8362, 0.3941], ["O", 0.0123, 0.9812, 0.5192], ["Mg", 0.5272, 0.2351, 0.7208], ["Mg", 0.8035, 0.9589, 0.7942], ["O", 0.2018, 0.0033, 0.4452], ["O", 0.534, 0.4427, 0.6211], ["Mg", 0.9916, 0.995, 0.6946], ["O", 0.1008, 0.7677, 0.8713], ["O", 0.3874, 0.1289, 0.3261], ["Mg", 0.2913, 0.5803, 0.4964], ["Mg", 0.7652, 0.2205, 0.6577], ["Mg", 0.0063, 0.2019, 0.2824], ["Mg", 0.5939, 0.715, 0.4553], ["N", 0.1334, 0.4717, 0.4422], ["Mg", 0.5772, 0.9633, 0.4235], ["Mg", 0.8683, 0.1302, 0.3747], ["Mg", 0.5862, 0.0826, 0.8205], ["Mg", 0.547, 0.4849, 0.7738], ["Mg", 0.0786, 0.4797, 0.3702], ["O", 0.9832, 0.6692, 0.4872], ["O", 0.6396, 0.5968, 0.7059], ["O", 0.7407, 0.2783, 0.8177], ["Mg", 0.0683, 0.8796, 0.823], ["O", 0.2908, 0.4818, 0.6514], ["O", 0.2207, 0.3882, 0.8284], ["O", 0.7775, 0.5466, 0.8948], ["O", 0.1286, 0.8436, 0.5813], ["Mg", 0.2184, 0.9188, 0.3811], ["Mg", 0.5652, 0.9, 0.6213], ["O", 0.7087, 0.3481, 0.6922], ["N", 0.8143, 0.7075, 0.2998], ["O", 0.6557, 0.101, 0.6017], ["O", 0.415, 0.8554, 0.5753], ["O", 0.8209, 0.3825, 0.5299], ["Mg", 0.7843, 0.8161, 0.3593], ["O", 0.3875, 0.5821, 0.7432], ["Mg", 0.0674, 0.7184, 0.3054], ["Mg", 0.4718, 0.7154, 0.8012], ["O", 0.6124, 0.9202, 0.7993], ["N", 0.4437, 0.412, 0.2649], ["N", 0.4025, 0.1017, 0.2231], ["Mg", 0.4, 0.4321, 0.8627], ["Mg", 0.2069, 0.4542, 0.7646], ["Mg", 0.9753, 0.3813, 0.5734], ["N", 0.0135, 0.4406, 0.7581], ["Mg", 0.7911, 0.8364, 0.572], ["O", 0.5548, 0.6121, 0.8294], ["O", 0.2347, 0.283, 0.4688], ["Mg", 0.2362, 0.1739, 0.7342], ["O", 0.9457, 0.9448, 0.6211], ["O", 0.2271, 0.739, 0.2631], ["O", 0.8239, 0.7595, 0.4249], ["Mg", 0.0284, 0.5095, 0.6836], ["O", 0.2968, 0.6907, 0.8326], ["Mg", 0.2952, 0.4271, 0.3078], ["Mg", 0.2569, 0.2986, 0.2254], ["O", 0.6682, 0.3173, 0.3112], ["Mg", 0.1689, 0.0213, 0.6176], ["Mg", 0.1419, 0.1365, 0.4172], ["O", 0.8091, 0.4998, 0.3912], ["Mg", 0.6625, 0.7757, 0.6865], ["Mg", 0.2902, 0.7207, 0.4051], ["N", 0.2356, 0.2656, 0.3586], ["O", 0.1587, 0.3844, 0.2516], ["Mg", 0.6128, 0.2985, 0.5012], ["O", 0.958, 0.1058, 0.4319], ["O", 0.8673, 0.9988, 0.3215], ["N", 0.4387, 0.0381, 0.8724], ["O", 0.7922, 0.6583, 0.5821], ["O", 0.1061, 0.1145, 0.2522], ["Mg", 0.6582, 0.5062, 0.4265], ["O", 0.4791, 0.0661, 0.7545], ["Mg", 0.8688, 0.9282, 0.4666], ["Mg", 0.1184, 0.7876, 0.697], ["N", 0.949, 0.5158, 0.2774], ["O", 0.4253, 0.7428, 0.461], ["Mg", 0.1244, 0.1892, 0.8332], ["Mg", 0.7096, 0.5094, 0.6559], ["Mg", 0.0339, 0.5294, 0.4912], ["Mg", 0.5124, 0.0669, 0.3439], ["N", 0.2005, 0.0746, 0.8028], ["O", 0.4939, 0.5349, 0.4167], ["O", 0.9391, 0.2113, 0.5374], ["Mg", 0.6737, 0.9544, 0.2966], ["Mg", 0.9556, 0.7661, 0.6182], ["O", 0.8736, 0.8509, 0.8411], ["O", 0.9199, 0.6506, 0.679], ["Mg", 0.3912, 0.7483, 0.2918], ["N", 0.5786, 0.0591, 0.4917], ["Mg", 0.8296, 0.3093, 0.2908], ["Mg", 0.2699, 0.4556, 0.5794], ["O", 0.3672, 0.5431, 0.9133], ["N", 0.1807, 0.993, 0.6911], ["O", 0.1905, 0.6817, 0.6657], ["O", 0.807, 0.1442, 0.2547], ["Mg", 0.5855, 0.5863, 0.5706], ["O", 0.494, 0.9471, 0.2904], ["Mg", 0.3454, 0.661, 0.6848], ["N", 0.1958, 0.2222, 0.5925], ["O", 0.5651, 0.7455, 0.2933], ["Mg", 0.6976, 0.2995, 0.3879], ["N", 0.2953, 0.5879, 0.3465], ["Mg", 0.5267, 0.8646, 0.5172], ["Mg", 0.9397, 0.2236, 0.7414], ["Mg", 0.8179, 0.5607, 0.5278], ["Mg", 0.2168, 0.1201, 0.3088], ["O", 0.6301, 0.7672, 0.6119], ["Mg", 0.6129, 0.6129, 0.2695], ["O", 0.9664, 0.3406, 0.6444], ["O", 0.5192, 0.8306, 0.6886], ["O", 0.4161, 0.5254, 0.5301], ["Mg", 0.3975, 0.2821, 0.592], ["N", 0.4129, 0.1789, 0.534], ["Mg", 0.5033, 0.2695, 0.2715], ["O", 0.9606, 0.3025, 0.3369], ["Mg", 0.735, 0.6507, 0.8481], ["Mg", 0.2958, 0.8424, 0.8671], ["Mg", 0.085, 0.8575, 0.5092], ["Mg", 0.418, 0.0832, 0.457], ["O", 0.1244, 0.788, 0.7698], ["Mg", 0.2768, 0.979, 0.7572], ["Mg", 0.1277, 0.3006, 0.6525], ["Mg", 0.4799, 0.0512, 0.5604], ["O", 0.394, 0.9335, 0.3976], ["O", 0.4991, 0.3469, 0.8333], ["O", 0.0849, 0.1999, 0.7138], ["Mg", 0.9626, 0.9136, 0.2818], ["Mg", 0.3187, 0.9414, 0.2704], ["Mg", 0.497, 0.6673, 0.3628], ["Mg", 0.9428, 0.6779, 0.4163], ["Mg", 0.9632, 0.6007, 0.8991], ["Mg", 0.6818, 0.3947, 0.8491], ["Mg", 0.3605, 0.1601, 0.8513], ["O", 0.4227, 0.3256, 0.7257], ["O", 0.1353, 0.9174, 0.311], ["Mg", 0.2206, 0.7268, 0.5908], ["O", 0.1114, 0.713, 0.3794], ["O", 0.2637, 0.2356, 0.8936], ["Mg", 0.1312, 0.538, 0.2571], ["Mg", 0.931, 0.323, 0.8309], ["H", 0.784, 0.1362, 0.2198], ["H", 0.3424, 0.1049, 0.1959], ["H", 0.4708, 0.0853, 0.2046], ["H", 0.9245, 0.5483, 0.2453], ["H", 0.4756, 0.0592, 0.908], ["H", 0.2446, 0.2203, 0.9285], ["H", 0.888, 0.8878, 0.8745], ["H", 0.4436, 0.6327, 0.9095]]}, "definitions": "The barrier for holes is the channel's valence edge less the insulator's, and that for electrons is the insulator's conduction edge less the channel's. By our own rule, the glass's valence edge passes over one filled level for every 20 anions, which in oxides usually puts it 0.2 to 0.7 eV under the highest, and with nitrogen can put it further. Its conduction edge passes over up to as many empty levels that are spread over fewer than ten atoms.", "run_times": ["r²SCAN and HSE06 on the channel in our DFT code, 2 runs (3 to 12 atoms): 24 to 45 s each on 16 vCPUs (AMD EPYC, Intel Xeon).", "melt, quench and vibrations of the glass with PET-MAD, 6 runs (136 atoms): 2,658 to 3,147 s each on 4 vCPUs (AMD EPYC).", "r²SCAN relaxation of the glass in our DFT code, 6 runs (136 atoms): 67 to 724 s each on 16 vCPUs (AMD EPYC, Intel Xeon).", "levels of the glass in our DFT code, once with HSE06 and twice with dielectric-dependent PBE0, 6 runs (136 atoms): 313 to 885 s each on 16 vCPUs (AMD EPYC, Intel Xeon).", "melt and quench of the film with PET-MAD, 16 runs (172 atoms): 2,345 to 2,972 s each on 4 vCPUs (AMD EPYC).", "relaxation of the sheet on the film with PET-MAD and D3, 16 runs (208 atoms): 515 to 872 s each on 4 vCPUs (AMD EPYC).", "r²SCAN+rVV10 relaxation of the stack in our DFT code, 16 runs (208 atoms): 94 to 367 s each on 16 vCPUs (AMD EPYC, Intel Xeon)."]}